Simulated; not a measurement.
{"molecule": "HfCp2F2", "what": "How bis(cyclopentadienyl)difluorohafnium ionises, takes up an electron and breaks into ions, in the gas", "formula": "C10H10F2Hf", "ligands": {"Cp": "cyclopentadienyl"}, "about": "Each species is calculated as one molecule in vacuum, in its lowest form found. Molecules are chosen to fill series, and some have never been made.", "series": ["The ions of HfF2X2, in the gas", "The ions of HfCp2X2, in the gas", "The ions of HfCpₙF2, in the gas", "The ions of HfCp₄₋ₙFₙ, in the gas", "The ions of HfCp2Fₙ, in the gas", "Ions by the loss of X from HfF2X2, in the gas", "Ions by the loss of Cp from HfCp2X2, in the gas", "Ions by the loss of Cp from HfCp2Fₙ, in the gas", "Ions by the loss of F from HfF2X2, in the gas", "Ions by the loss of X from HfCp2X2, in the gas", "Ions by the loss of F from HfCpₙF2, in the gas", "Ions by the loss of F from HfCp₄₋ₙFₙ, in the gas"], "method": {"program": "PySCF 2.15.1, with density fitting. Our own code converges most of its orbitals, by direct minimisation, moves the atoms, and does some of its sums in a faster order.", "structures": "Relaxed in ωB97X-D3(BJ) and def2-TZVP (def2-SVP on C and H past 12 atoms), with core potentials beyond Kr, and with diffuse s and p functions for an anion. Differences of its forces gave the harmonic vibrations. Hirshfeld's charges and spins rest on spherical, spin-restricted Hartree–Fock atoms in their ground configurations, with fractional fillings.", "search": "A neutral's shapes, conformers and spins were searched with the learned potential OrbMol-v2, and then with DFT. Each ion was relaxed in its likely spins, first in def2-SVP, from the neutral's structure, from forms that the potential proposed and, with up to 8 atoms, from stretched and bent ones. It's the lowest form that any start reached, even if its bonds changed. Other isomers weren't searched for, and may lie lower.", "energies": "Differences of single points on those structures, with all electrons and scalar relativity (X2C), in x2c-TZVPPall with diffuse s, p and d functions (on H, x2c-TZVPall with a diffuse s). Each electronic state is the lowest found in ωB97X-D3(BJ), and the other methods start from it. Open shells are unrestricted, and so is a singlet where that was found to lower it. The main method is ωB97M-V, whose VV10 term is added after convergence, and B2GP-PLYP is a double hybrid. Each species has the spin that is lowest in ωB97M-V, unless all three other functionals put another lower. PBE0, and r²SCAN more so, tend to spread a hole or an extra electron too widely, which makes such ions too stable. An anion counts only if it holds its electron, in ωB97M-V and at its own structure, since the energy of one that doesn't depends on the basis.", "shared_terms": "Every method's value includes the same spin–orbit shift, from two-component X2C with Boettger's screening, in a split-valence basis, with 30% exact and 70% non-collinear Slater exchange, whose spin part is scaled where a transition metal's spin would otherwise change. In tests that scaling itself lowered a state by up to 0.14 eV (2% of an ionisation energy), and which states had it isn't recorded. The shift can also miss much of a degenerate level's lowering, which matters most in small radicals of heavy metals. Adiabatic values and thresholds are for 0 K, with the same unscaled zero-point energies. Vertical ones have none. An affinity is positive where the anion lies below the neutral.", "neutrals_whose_search_was_refined_in_PBE0-D3(BJ)_in_dft": ["HfCp2F2", "HfCpF2", "Cp", "HfCp2F"]}, "checks_against_measurements": ["On 24 measured vertical ionisation energies of transition metals' compounds (d⁰ and d¹⁰ halides and oxides, metallocenes and two carbonyls), ωB97M-V is off by a mean of 0.22 eV (2.3%), which passes the limit of 5% that was set beforehand, as do its trends. It had no case like this one, so this counts as unchecked.", "On 23 measured adiabatic ionisation energies of transition metals' compounds (small oxides, carbonyls, Cp compounds and three monofluorides), ωB97M-V is off by a mean of 0.22 eV (2.9%), which passes the limit of 5% that was set beforehand, as do its trends. It had no case like this one, so this counts as unchecked.", "On 36 measured adiabatic electron affinities of transition metals' compounds (mostly oxides and carbonyls, with only two halides), ωB97M-V is off by a mean of 0.20 eV (9.8%), which passes the limit of 12% that was set beforehand, as do its trends. It had no case like this one, so this counts as unchecked.", "On 14 measured vertical detachment energies (two thirds of them of metal halides' closed-shell anions), ωB97M-V is off by a mean of 0.13 eV (2.7%), but that is too few to judge. It gave no value for 1 more. Its mean signed error is -2.0%, and its largest is 0.22 eV. Its differences between related molecules are 17% off, and 5 of the 5 that are clearly not zero have the right sign. The other methods' mean errors are PBE0-D3(BJ) 11.1% on 14, r²SCAN-D4 15.0% on 14, B2GP-PLYP-D3(BJ) 5.4% on 14, CCSD(T) 1.2% on 14.", "On 16 measured thresholds of dissociative ionisation (of halomethanes, three hydrides and three carbonyls), ωB97M-V is off by a mean of 0.25 eV (2.1%), which passes the limit of 3% that was set beforehand, as do its trends. It had no case like this one, so this counts as unchecked.", "Vertical affinities and the other thresholds have no check of their own."], "check_of_the_search": "120 of these molecules, of up to 25 atoms, were drawn at random and calculated again from other starts, with twice the search. Of 63 main-group ones, 59 kept their ionisation energies and adiabatic affinity within 0.05 eV (about 0.5% of an ionisation energy), and in 1 a value changed by over 0.2 eV or only one search found the ion. Of 57 with a transition metal, 54 kept their ionisation energies and adiabatic affinity within 0.05 eV (about 0.5% of an ionisation energy), and in none a value changed by over 0.2 eV or only one search found the ion.", "check_in_a_second_code": "Psi4 1.11 repeated ωB97M-V's single points for 56 small molecules drawn at random, from its own first guess and with no search for the electronic state. Of 99 adiabatic ionisation energies and affinities, 88 agree within 0.02 eV (about 0.2% of an ionisation energy, or 1% of an affinity), and 9 differ by over 0.1 eV. In 8 of those Psi4's total energies are the higher, as they would be if it stopped in a higher state. The median difference is 0.3 meV. ", "doubts": ["Some of these results are doubtful; see the notes after them."], "ionisation": {"vertical_ionisation_energy": {"eV": {"ωB97M-V": 8.76, "PBE0-D3(BJ)": 8.47, "r²SCAN-D4": 8.3, "B2GP-PLYP-D3(BJ)": 8.61}, "agreement": "They agree on its sign, and span 0.46 eV (5% of ωB97M-V's).", "of_which_eV": {"spin–orbit": 0.0}}, "adiabatic_ionisation_energy": {"eV": {"ωB97M-V": 8.39, "PBE0-D3(BJ)": 8.17, "r²SCAN-D4": 8.03, "B2GP-PLYP-D3(BJ)": 8.34}, "agreement": "They agree on its sign, and span 0.36 eV (4% of ωB97M-V's).", "of_which_eV": {"zero-point": -0.05, "spin–orbit": -0.01}}, "the_ion's_relaxation_from_the_neutral's_structure_in_ωB97M-V_eV": -0.31, "the_orbital_that_is_emptied_in_ωB97M-V": {"percent_on": {"C 2p": 85, "Hf 5d": 7, "F 2p": 6}, "rms_radius_Å": 2.5, "without_that_electron_it_is_a": "doublet"}}, "attachment": {"adiabatic_electron_affinity": {"eV": {"ωB97M-V": -0.27, "PBE0-D3(BJ)": -0.16, "r²SCAN-D4": -0.09, "B2GP-PLYP-D3(BJ)": -0.25}, "agreement": "They agree on its sign, and span 0.18 eV (67% of ωB97M-V's).", "of_which_eV": {"zero-point": 0.12, "spin–orbit": 0.0}}, "anion's_vertical_detachment_energy": {"eV": {"ωB97M-V": 0.14, "PBE0-D3(BJ)": 0.27, "r²SCAN-D4": 0.33, "B2GP-PLYP-D3(BJ)": 0.15}, "agreement": "They agree on its sign, and span 0.19 eV (136% of ωB97M-V's).", "of_which_eV": {"spin–orbit": 0.01}}, "the_extra_electron's_orbital_in_the_relaxed_anion_in_ωB97M-V": {"percent_on": {"Hf 5d": 43, "C 2p": 37, "F 2p": 7, "beyond the free atoms' filled and partly filled shells": 9}, "rms_radius_Å": 2.1, "without_that_electron_it_is_a": "singlet"}, "notes": ["At the neutral's structure, HfCp2F2⁻ isn't bound in these calculations, so no vertical affinity is given.", "In ωB97M-V the anion lies above the neutral and a free electron, so it's at best metastable.", "With its dipole of 3.3 D in ωB97M-V, the neutral may hold an electron very weakly at its own structure, farther out than these bases reach."]}, "breaking": {"a_threshold_is": "The least energy that an electron has to bring, for two parts at rest in their lowest forms. An ion can appear later than that, since no barrier or rate of breaking is calculated, and attachment happens only at the molecule's resonances, which aren't calculated either. A negative threshold means that the step gives out energy. To break a bond into neutrals or an ion pair, an electron usually has to excite the molecule first, which can take several eV more than the energy given. Only the breaks that are listed were calculated, and another, such as one within a ligand or the loss of H2 or HX, may need less.", "breaks": [{"parts": [{"species": "HfCpF2", "name": "(cyclopentadienyl)difluorohafnium", "spins": {"HfCpF2": "doublet", "HfCpF2⁺": "singlet", "HfCpF2⁻": "singlet"}, "in_ωB97M-V_eV": {"adiabatic ionisation energy": 6.69, "adiabatic electron affinity": 0.47}}, {"species": "Cp", "name": "cyclopentadienyl radical", "spins": {"Cp": "doublet", "Cp⁺": "triplet", "Cp⁻": "singlet"}, "in_ωB97M-V_eV": {"adiabatic ionisation energy": 8.32, "adiabatic electron affinity": 1.78}}], "thresholds": [{"bond dissociation energy at 0 K": "HfCp2F2 → HfCpF2 + Cp", "eV": {"ωB97M-V": 4.05, "PBE0-D3(BJ)": 3.87, "r²SCAN-D4": 3.81, "B2GP-PLYP-D3(BJ)": 4.15}, "agreement": "They agree on its sign, and span 0.34 eV (8% of ωB97M-V's).", "of_which_eV": {"zero-point": -0.22, "spin–orbit": 0.02}}, {"dissociative ionisation": "e⁻ + HfCp2F2 → HfCpF2⁺ + Cp + 2 e⁻", "eV": {"ωB97M-V": 10.74, "PBE0-D3(BJ)": 10.61, "r²SCAN-D4": 10.63, "B2GP-PLYP-D3(BJ)": 10.87}, "agreement": "They agree on its sign, and span 0.26 eV (2% of ωB97M-V's).", "of_which_eV": {"zero-point": -0.2, "spin–orbit": 0.01}, "dissociation_energy_of_HfCp2F2⁺_into_these_in_ωB97M-V_eV": 2.35}, {"dissociative ionisation": "e⁻ + HfCp2F2 → HfCpF2 + Cp⁺ + 2 e⁻", "eV": {"ωB97M-V": 12.37, "PBE0-D3(BJ)": 12.11, "r²SCAN-D4": 12.01, "B2GP-PLYP-D3(BJ)": 12.33}, "agreement": "They agree on its sign, and span 0.36 eV (3% of ωB97M-V's).", "of_which_eV": {"zero-point": -0.14, "spin–orbit": 0.02}, "dissociation_energy_of_HfCp2F2⁺_into_these_in_ωB97M-V_eV": 3.98}, {"dissociative attachment": "e⁻ + HfCp2F2 → HfCpF2⁻ + Cp", "eV": {"ωB97M-V": 3.59, "PBE0-D3(BJ)": 3.44, "r²SCAN-D4": 3.41, "B2GP-PLYP-D3(BJ)": 3.6}, "agreement": "They agree on its sign, and span 0.19 eV (5% of ωB97M-V's).", "of_which_eV": {"zero-point": -0.27, "spin–orbit": 0.02}, "dissociation_energy_of_HfCp2F2⁻_into_these_in_ωB97M-V_eV": 3.32}, {"dissociative attachment": "e⁻ + HfCp2F2 → HfCpF2 + Cp⁻", "eV": {"ωB97M-V": 2.27, "PBE0-D3(BJ)": 2.13, "r²SCAN-D4": 2.12, "B2GP-PLYP-D3(BJ)": 2.31}, "agreement": "They agree on its sign, and span 0.19 eV (8% of ωB97M-V's).", "of_which_eV": {"zero-point": -0.21, "spin–orbit": 0.02}, "dissociation_energy_of_HfCp2F2⁻_into_these_in_ωB97M-V_eV": 2.01}, {"ion pair": "e⁻ + HfCp2F2 → HfCpF2⁺ + Cp⁻ + e⁻", "eV": {"ωB97M-V": 8.96, "PBE0-D3(BJ)": 8.88, "r²SCAN-D4": 8.94, "B2GP-PLYP-D3(BJ)": 9.04}, "agreement": "They agree on its sign, and span 0.16 eV (2% of ωB97M-V's).", "of_which_eV": {"zero-point": -0.2, "spin–orbit": 0.01}}]}, {"parts": [{"species": "HfCp2F", "name": "bis(cyclopentadienyl)fluorohafnium", "spins": {"HfCp2F": "doublet", "HfCp2F⁺": "singlet", "HfCp2F⁻": "singlet"}, "in_ωB97M-V_eV": {"adiabatic ionisation energy": 5.78, "adiabatic electron affinity": 0.12}}, {"species": "F", "name": "fluorine atom", "spins": {"F": "doublet", "F⁺": "triplet", "F⁻": "singlet"}, "in_ωB97M-V_eV": {"adiabatic ionisation energy": 17.43, "adiabatic electron affinity": 3.34}}], "thresholds": [{"bond dissociation energy at 0 K": "HfCp2F2 → HfCp2F + F", "eV": {"ωB97M-V": 6.28, "PBE0-D3(BJ)": 6.07, "r²SCAN-D4": 6.25, "B2GP-PLYP-D3(BJ)": 6.27}, "agreement": "They agree on its sign, and span 0.21 eV (3% of ωB97M-V's).", "of_which_eV": {"zero-point": -0.09, "spin–orbit": 0.0}}, {"dissociative ionisation": "e⁻ + HfCp2F2 → HfCp2F⁺ + F + 2 e⁻", "eV": {"ωB97M-V": 12.06, "PBE0-D3(BJ)": 11.89, "r²SCAN-D4": 12.17, "B2GP-PLYP-D3(BJ)": 12.05}, "agreement": "They agree on its sign, and span 0.28 eV (2% of ωB97M-V's).", "of_which_eV": {"zero-point": -0.05, "spin–orbit": 0.0}, "dissociation_energy_of_HfCp2F2⁺_into_these_in_ωB97M-V_eV": 3.67}, {"dissociative ionisation": "e⁻ + HfCp2F2 → HfCp2F + F⁺ + 2 e⁻", "eV": {"ωB97M-V": 23.71, "PBE0-D3(BJ)": 23.51, "r²SCAN-D4": 23.77, "B2GP-PLYP-D3(BJ)": 23.64}, "agreement": "They agree on its sign, and span 0.26 eV (1% of ωB97M-V's).", "of_which_eV": {"zero-point": -0.09, "spin–orbit": 0.0}, "dissociation_energy_of_HfCp2F2⁺_into_these_in_ωB97M-V_eV": 15.32}, {"dissociative attachment": "e⁻ + HfCp2F2 → HfCp2F⁻ + F", "eV": {"ωB97M-V": 6.16, "PBE0-D3(BJ)": 5.93, "r²SCAN-D4": 6.08, "B2GP-PLYP-D3(BJ)": 6.03}, "agreement": "They agree on its sign, and span 0.23 eV (4% of ωB97M-V's).", "of_which_eV": {"zero-point": -0.19, "spin–orbit": -0.01}, "dissociation_energy_of_HfCp2F2⁻_into_these_in_ωB97M-V_eV": 5.9}, {"dissociative attachment": "e⁻ + HfCp2F2 → HfCp2F + F⁻", "eV": {"ωB97M-V": 2.94, "PBE0-D3(BJ)": 2.85, "r²SCAN-D4": 2.96, "B2GP-PLYP-D3(BJ)": 2.92}, "agreement": "They agree on its sign, and span 0.11 eV (4% of ωB97M-V's).", "of_which_eV": {"zero-point": -0.09, "spin–orbit": 0.0}, "dissociation_energy_of_HfCp2F2⁻_into_these_in_ωB97M-V_eV": 2.68}, {"ion pair": "e⁻ + HfCp2F2 → HfCp2F⁺ + F⁻ + e⁻", "eV": {"ωB97M-V": 8.73, "PBE0-D3(BJ)": 8.67, "r²SCAN-D4": 8.88, "B2GP-PLYP-D3(BJ)": 8.7}, "agreement": "They agree on its sign, and span 0.21 eV (2% of ωB97M-V's).", "of_which_eV": {"zero-point": -0.05, "spin–orbit": 0.0}}]}], "notes": ["In ωB97M-V the lowest dissociative ionisation here is e⁻ + HfCp2F2 → HfCpF2⁺ + Cp + 2 e⁻, at 10.74 eV. It's the lowest in the other methods too.", "In ωB97M-V the lowest dissociative attachment here is e⁻ + HfCp2F2 → HfCpF2 + Cp⁻, at 2.27 eV. It's the lowest in the other methods too."]}, "structures": [{"species": "HfCp2F2", "spin": "singlet", "in_ωB97X-D3(BJ)": {"parts": [{"part": "Hf", "count": 1, "Hirshfeld_charge_e": 0.63}, {"part": "Cp", "count": 2, "distances_Å": {"Hf–C": [2.507, 2.514, 2.515, 2.516, 2.526]}, "Hirshfeld_charge_e": -0.01}, {"part": "F", "count": 2, "distances_Å": {"Hf–F": 1.947}, "Hirshfeld_charge_e": -0.3}], "angles_degrees": {"Cp–Hf–Cp": [130], "Cp–Hf–F": [106], "F–Hf–F": [100]}, "zero_point_energy_eV": 4.757, "atoms_Å": "Hf 0.000 0.000 0.000; C 1.305 -0.928 -1.941; C 2.242 -0.281 -1.105; C 2.305 -0.996 0.122; C 1.417 -2.091 0.035; C 0.777 -2.043 -1.228; H 1.033 -0.628 -2.952; H 2.794 0.630 -1.341; H 2.907 -0.723 0.988; H 1.204 -2.805 0.830; H 0.034 -2.750 -1.597; C -2.446 -0.180 -0.557; C -2.272 1.069 0.101; C -1.494 1.899 -0.737; C -1.155 1.162 -1.898; C -1.762 -0.122 -1.791; H -2.981 -1.041 -0.156; H -2.645 1.324 1.093; H -1.149 2.904 -0.496; H -0.558 1.525 -2.734; H -1.709 -0.920 -2.532; F -0.604 -0.882 1.628; F 0.893 1.551 0.766"}}, {"species": "HfCp2F2⁺", "spin": "doublet", "⟨S²⟩_in_ωB97M-V": 0.77, "starts_relaxed": {"by the learned potential": 28, "by DFT": 2}, "in_ωB97X-D3(BJ)": {"parts": [{"part": "Hf", "count": 1, "Hirshfeld_charge_e": 0.69, "Hirshfeld_spin": 0.03}, {"part": "Cp", "count": 1, "distances_Å": {"Hf–C": [2.456, 2.481, 2.507, 2.536, 2.555]}, "Hirshfeld_charge_e": 0.31, "Hirshfeld_spin": 0.27}, {"part": "Cp", "count": 1, "distances_Å": {"Hf–C": [2.558, 2.572, 2.574, 2.629, 2.641]}, "Hirshfeld_charge_e": 0.52, "Hirshfeld_spin": 0.68}, {"part": "F", "count": 2, "distances_Å": {"Hf–F": 1.908}, "Hirshfeld_charge_e": -0.26, "Hirshfeld_spin": 0.02}], "angles_degrees": {"Cp–Hf–Cp": [118], "Cp–Hf–F": [106, 107, 111, 112], "F–Hf–F": [101]}, "zero_point_energy_eV": 4.706, "atoms_Å": "Hf 0.000 0.000 0.000; C 1.124 -0.857 -2.129; C 2.104 -0.192 -1.350; C 2.271 -0.923 -0.150; C 1.384 -2.051 -0.184; C 0.675 -2.008 -1.394; H 0.842 -0.602 -3.150; H 2.639 0.719 -1.621; H 2.950 -0.668 0.666; H 1.269 -2.795 0.605; H -0.058 -2.741 -1.733; C -2.444 -0.177 -0.786; C -2.302 1.102 -0.169; C -1.415 1.909 -0.983; C -1.073 1.164 -2.098; C -1.733 -0.146 -1.988; H -3.042 -1.004 -0.403; H -2.767 1.415 0.768; H -1.099 2.927 -0.753; H -0.474 1.503 -2.944; H -1.722 -0.923 -2.752; F -0.722 -0.928 1.503; F 0.788 1.522 0.838"}}, {"species": "HfCp2F2⁻", "spin": "doublet", "⟨S²⟩_in_ωB97M-V": 0.75, "starts_relaxed": {"by the learned potential": 28, "by DFT": 2}, "in_ωB97X-D3(BJ)": {"parts": [{"part": "Hf", "count": 1, "Hirshfeld_charge_e": 0.49, "Hirshfeld_spin": 0.44}, {"part": "Cp", "count": 2, "distances_Å": {"Hf–C": [2.445, 2.474, 2.478, 2.535, 2.538]}, "Hirshfeld_charge_e": -0.38, "Hirshfeld_spin": 0.25}, {"part": "F", "count": 2, "distances_Å": {"Hf–F": 2.039}, "Hirshfeld_charge_e": -0.37, "Hirshfeld_spin": 0.04}], "angles_degrees": {"Cp–Hf–Cp": [134], "Cp–Hf–F": [107], "F–Hf–F": [85]}, "zero_point_energy_eV": 4.64, "atoms_Å": "Hf 0.000 0.000 0.000; C 0.983 -1.384 -1.759; C 2.022 -0.489 -1.340; C 2.383 -0.865 -0.011; C 1.581 -1.947 0.388; C 0.693 -2.280 -0.678; H 0.551 -1.432 -2.757; H 2.493 0.290 -1.938; H 3.078 -0.323 0.631; H 1.556 -2.379 1.389; H -0.022 -3.103 -0.686; C -2.294 -0.165 -0.918; C -2.384 0.864 0.067; C -1.588 1.949 -0.336; C -0.975 1.631 -1.586; C -1.432 0.323 -1.955; H -2.832 -1.112 -0.910; H -2.889 0.774 1.029; H -1.375 2.834 0.264; H -0.333 2.288 -2.172; H -1.229 -0.177 -2.900; F -0.604 -0.641 1.839; F 0.959 1.475 1.031"}}], "notes_on_the_results": {"doubts": ["HfCp2F2⁻ holds its electron so weakly that more diffuse functions might bind it markedly more."]}, "run_times": ["ωB97X-D3(BJ) relaxations of a neutral species, with its vibrations, and its single points in four functionals and with spin–orbit coupling, and its ions at that structure, its Hartree–Fock orbitals and its dipole in small fields, in PySCF, 2 runs (22 to 23 atoms): 2,170 to 2,765 s each on 16 vCPUs (Intel Xeon).", "search over the ions' shapes, conformers and spins, with the learned potential OrbMol-v2, 4 runs (10 to 23 atoms): 28 to 206 s each on 4 vCPUs (AMD EPYC, Intel Xeon).", "ωB97X-D3(BJ) relaxations of a cation, with its vibrations, and its single points in four functionals and with spin–orbit coupling, in PySCF, 2 runs (22 to 23 atoms): 1,390 to 1,933 s each on 16 vCPUs (AMD EPYC).", "ωB97X-D3(BJ) relaxations of an anion, with its vibrations, and its single points in four functionals and with spin–orbit coupling, in PySCF, 2 runs (22 to 23 atoms): 2,908 to 3,154 s each on 16 vCPUs (AMD EPYC).", "ωB97X-D3(BJ) relaxations of a neutral species, with its vibrations, and its single points in four functionals and with spin–orbit coupling, and its ions at that structure, its Hartree–Fock orbitals and its dipole in small fields, in PySCF (13 atoms): 990 s on 8 vCPUs (AMD EPYC).", "ωB97X-D3(BJ) relaxations of a cation, with its vibrations, and its single points in four functionals and with spin–orbit coupling, in PySCF (13 atoms): 675 s on 8 vCPUs (AMD EPYC).", "ωB97X-D3(BJ) relaxations of an anion, with its vibrations, and its single points in four functionals and with spin–orbit coupling, in PySCF (13 atoms): 1,029 s on 8 vCPUs (AMD EPYC).", "ωB97X-D3(BJ) relaxations of a neutral species, with its vibrations, and its single points in four functionals and with spin–orbit coupling, and its ions at that structure, its Hartree–Fock orbitals and its dipole in small fields, in PySCF, 2 runs (1 to 10 atoms): 14 to 519 s each on 4 vCPUs (AMD EPYC).", "ωB97X-D3(BJ) relaxations of a cation, with its vibrations, and its single points in four functionals and with spin–orbit coupling, in PySCF, 2 runs (1 to 10 atoms): 10 to 537 s each on 4 vCPUs (AMD EPYC).", "ωB97X-D3(BJ) relaxations of an anion, with its vibrations, and its single points in four functionals and with spin–orbit coupling, in PySCF, 2 runs (1 to 10 atoms): 13 to 441 s each on 4 vCPUs (AMD EPYC)."]}